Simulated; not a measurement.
{"formula": "KCoF6", "space_group": "R-3m", "property": "electric field gradients and quadrupole couplings", "method": {"name": "r²SCAN+U (U = 2.3 eV on Co)", "program": "dft", "known_error": "In our tests on 74 crystals, none a known magnet or with a U, 83 quadrupole couplings lay typically 10% from the measured ones, but small ones can be far off, and in four salts with nearly degenerate d orbitals Fe's Mössbauer splittings were mostly 1.6 to 3 times too large."}, "notes": ["The gradients are for atoms at rest. Vzz is the tensor's principal value of largest size. A coupling is the size of eQVzz/h, for the isotope's tabulated quadrupole moment Q (Stone, IAEA, INDC(NDS)-0833, 2021).", "The gradients are those of the magnetic state, whose order, uneven filling of the orbitals or slight distortion can give a site a gradient or an asymmetry that the structure's symmetry forbids. Where it makes a site's atoms differ, the largest is given. An NQR line leaves out the hyperfine field of that order, which would split it.", "The remaining notes are on the crystal's structure and ground state.", "In our tests on five chlorides and bromides, the gap in r²SCAN with a U was up to 1.5 eV too narrow. We have tested no fluoride, whose gap may be several eV too narrow.", "r²SCAN+U can choose the wrong magnetic order, or give one to a crystal that really has none."], "caution": "The crystal's structure or ground state is in some doubt; see the notes after the results.", "structure": {"cell": {"a": 7.356, "c": 7.026}, "sites": [["K", "3a", 0, 0, 0], ["Co", "3b", 0, 0, 0.5], ["F", "18h", 0.1116, 0.8884, 0.6451]], "relaxed_in": "r²SCAN+U (U = 2.3 eV on Co)", "starting_structure": "a calculated one from the Open Quantum Materials Database"}, "values": {"sites": {"K": {"Vzz_1e21_V_per_m2": -0.085, "asymmetry": 0.0, "isotope": "39K", "quadrupole_coupling_size_MHz": 0.124, "highest_NQR_line_MHz": 0.062}, "Co": {"Vzz_1e21_V_per_m2": -18.2, "asymmetry": 0.0, "Vzz_axis": "along c", "isotope": "59Co", "quadrupole_coupling_size_MHz": 185, "highest_NQR_line_MHz": 39.7}, "F": {"Vzz_1e21_V_per_m2": 21.7, "asymmetry": 0.18}}}, "ground_state": {"method": "r²SCAN+U", "program": "dft", "energy_above_hull_meV_per_atom": 0, "magnetic_order": "antiferromagnetic"}, "notes_on_the_results": {"notes": ["By Löwdin's projections, Co's d orbitals hold 6.70 electrons, and dxy + dx²−y² − (dxz + dyz)/2 − dz² is −0.49, with z along the axis of Vzz. These counts move charge from anions to cations, so they compare only between sites with like neighbours, and to about 0.03 electron. A positive imbalance makes Vzz more positive, but uneven p orbitals, which aren't counted, often outweigh it.", "The remaining notes are on the crystal's structure and ground state.", "The electrons with a U may settle in several states, and this is the lowest that a search found in this cell."]}, "run_times": {"this_property": ["r²SCAN+U single point with electric field gradients (16 atoms, 175 k-points, spin-polarised): 25 s on 4 vCPUs (Intel Xeon).", "r²SCAN+U single point (16 atoms, 175 k-points, spin-polarised): 47 s on 4 vCPUs (Intel Xeon).", "Together these used 4.8 vCPU-minutes."]}}